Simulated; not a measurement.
{"title": "On fluorinated monoclinic ZrO₂(-111), with 18.0 F per nm², one Zr atom takes 3 dmae in exchange for the surface's halide", "sort": "ligand exchange", "process": "A model of a step in thermal atomic layer etching. Materials and reagents are varied systematically, so this pair needn't be a known or workable etch.", "surface": "fluorinated monoclinic ZrO₂(-111), with 18.0 F per nm². The reacting atom is one of the top Zr atoms, chosen for its bonds to F. As prepared it has 5 F and 3 O as neighbours, of which 1 F is terminal. But the starting surface here is a rebuilt form that a search found, 0.85 eV below the prepared one in r²SCAN+rVV10, in which the Zr atom has already come out onto the surface, 6.4 Å from its site, and has 6 F as neighbours. An O and an F have also traded sites 8 Å from that atom, which gives 0.2 eV of that gain.", "notation": "Each energy is that of its equation's right side less the left, so it's negative where energy is released. What isn't in square brackets is a gas. dmae is 2-dimethylaminoethoxide.", "series": [{"series": "On fluorides and fluorinated surfaces, a metal atom takes 3 dmae in exchange for the surface's halide", "what_changes": "the surface", "here": "fluorinated monoclinic ZrO₂(-111), with 18.0 F per nm²"}, {"series": "On fluorinated monoclinic ZrO₂(-111), with 18.0 F per nm², one Zr atom takes 3 of an anionic ligand in exchange for the surface's halide", "what_changes": "the ligand", "here": "dmae"}, {"series": "On fluorinated monoclinic ZrO₂(-111), with 18.0 F per nm², one Zr atom takes one dmae after another", "what_changes": "their number", "here": 3}], "method": {"slab": "The slab was cut from the bulk crystal, with 3 trilayers, of which the lowest is held. Some of the top layer's O were each exchanged for two F, at places that were sought with the learned potential PET-MAD and ranked in r²SCAN+rVV10. That layer is an oxyfluoride, with about a quarter of the F below the surface. Its back has the same ending, which is held too. For this record DFT relaxed all but the 48 held atoms of the slab's 132 (Zr₃₆O₄₈F₄₈), in a periodic cell of 11.97 by 12.18 Å at 114° (1.33 nm²) that is 30 Å high.", "dft": "Plane-wave PAW DFT in our DFT code, with a cutoff of 570 eV (around which the plane waves fade out), the Γ point alone, Gaussian smearing of 0.02 eV and a dipole correction. Each gas is one molecule in a box, at the same cutoff. Structures were converged on r²SCAN+rVV10's own forces, to 0.03 eV/Å unless a doubt says otherwise, by our optimiser, in which a learned potential only chooses the next point. Each energy is then a single point with a search for lower electronic states, magnetic ones included. The values in HSE06-D3(BJ), rev-vdW-DF2, RPBE and ωB97M-V are such single points on r²SCAN+rVV10's structures, and not those methods' own minima or saddles. RPBE has no dispersion term, so can put a state that dispersion binds, as it does a large adsorbed molecule, far too high.", "search": "Each changed surface was searched with the potential PET-MAD-S 1.6, learned from r²SCAN without spin, with D3(BJ) added, in 480 to 768 relaxations from random starts, short hot dynamics, ligands placed anew and hops of anions. Only forms in which every ligand is whole and bonded to the reacting atom, and no other metal atom has moved by over 1.6 Å, were counted. Those counts include a deeper search, from new starts and with more moves of anions, for the starting surface, the surface with 2 dmae on its Zr atom and 2 F fewer, the surface with 3 dmae on its Zr atom and 3 F fewer and the surface without its Zr atom and 4 F. The prepared surface stays the start unless DFT puts another form over 0.1 eV lower. A further search began from a form of the state before that DFT had relaxed. The vacancy was also searched without the limit on moves, which found nothing over 0.1 eV below the given form. More starts were then made from these states' forms and their relatives' (with other ligands, or more or fewer, on this slab or a like one), and most were first relaxed and ranked with a second learned potential. Such a start led DFT to the given form of [the starting surface] and [the surface without its Zr atom and 4 F]. This record's counts and times leave out that ranking, and the starts that weren't kept. Molecules' shapes and spins were searched with the learned potential OrbMol-v2. DFT relaxed the lowest one or few of each, and its own lowest is given. A lower form may exist."}, "known_errors": ["This sort missed our check against the temperatures at which chlorosilanes and TiCl₄ begin to etch fluoride powders, which tests only an order. Over 17 cases, the energy of an atom's whole removal from one flat face in r²SCAN+rVV10 put 28 of 38 like pairs (74%) in the measured order, where the mark was 75% and chance gives 50%. Those cases rest on seven slabs, and no other ligand or sort of surface was tested.", "A search with twice the effort and another seed led DFT to a form of one of the changed surfaces over 0.1 eV lower in 11 of 46 repeated cases (by up to 1.33 eV). Those repeats were made without any deeper search. On halides, slabs with 1.5 to 2.1 times the atoms changed 12 cases' energies by 0.076 eV on average (2.1% of their mean size), and by at most 0.22. VASP, on the same structures and where it found the same total moments, changed 26 cases' energies by 0.035 eV on average (1.3% of their mean size), and by at most 0.18. A finer k-mesh changed 24 cases' energies by 0.007 eV on average (0.2% of their mean size), and by at most 0.08.", "With two or more ligands on the atom, one search alone can miss a far lower form. ", "Molecules and crystals passed our check of the changes between like cases, against measured or tabulated enthalpies, which include the vibrations that these energies lack. r²SCAN+rVV10's mean errors, with their shares of the enthalpies' mean size, were 0.17 eV (5%) for 19 sublimations of halides, 0.10 eV (9%) for 13 gaseous dimers and adducts, 0.31 eV (33%) for 9 gas reactions that each exchange two to four F for Cl (half of it from InF₃ alone) and 0.33 eV (35%) for 4 reactions that form gaseous acetylacetonates. In the first two groups its values mostly lie above the enthalpies. On r²SCAN+rVV10's structures the four shares were 4, 8, 50 and 52% in HSE06-D3(BJ); 11, 10, 39 and 46% in rev-vdW-DF2; 43, 42, 41 and 53% in RPBE; 4, 5, 35 and 24% in ωB97M-V.", "Energies are electronic ones, extrapolated to no smearing, with no zero-point, thermal or entropy terms and no spin–orbit coupling. They hold for this slab and coverage, and the slab's size wasn't varied for this case.", "These are differences between minima. No barrier was calculated, nor any decomposition of the ligands, and each gas is the one written molecule, though some would condense or form larger ones."], "doubts": ["Some of these results are doubtful; see the notes after them."], "values": [{"quantity": "energy to take up the last ligand from its acid", "definition": "[the surface with 2 dmae on its Zr atom and 2 F fewer] + Hdmae → [the surface with 3 dmae on its Zr atom and 3 F fewer] + HF", "eV": {"r²SCAN+rVV10": 0.18, "HSE06-D3(BJ)": 0.05, "rev-vdW-DF2": 0.17, "RPBE": 1.05, "ωB97M-V": 0.08}, "agreement": "The 4 methods with dispersion agree on the sign, and span 0.13 eV, or 72% of r²SCAN+rVV10's value. RPBE, without dispersion, has the same sign as r²SCAN+rVV10."}, {"quantity": "energy for the atom to leave with its ligands", "definition": "[the surface with 3 dmae on its Zr atom and 3 F fewer] → [the surface without its Zr atom and 4 F] + ZrF(dmae)₃", "eV": {"r²SCAN+rVV10": 4.17, "HSE06-D3(BJ)": 4.19, "rev-vdW-DF2": 3.33, "RPBE": -0.43, "ωB97M-V": 4.52}, "agreement": "The 4 methods with dispersion agree on the sign, and span 1.19 eV, or 29% of r²SCAN+rVV10's value. RPBE, without dispersion, has the opposite sign to r²SCAN+rVV10."}, {"quantity": "energy for the atom to leave as its plain halide", "definition": "[the starting surface] → [the surface without its Zr atom and 4 F] + ZrF₄", "eV": {"r²SCAN+rVV10": 2.66, "HSE06-D3(BJ)": 2.46, "rev-vdW-DF2": 2.09, "RPBE": 0.89, "ωB97M-V": 2.71}, "agreement": "The 4 methods with dispersion agree on the sign, and span 0.62 eV, or 23% of r²SCAN+rVV10's value. RPBE, without dispersion, has the same sign as r²SCAN+rVV10."}, {"quantity": "energy of the whole removal from this site", "definition": "[the starting surface] + 3 Hdmae → [the surface without its Zr atom and 4 F] + ZrF(dmae)₃ + 3 HF", "eV": {"r²SCAN+rVV10": 2.7, "HSE06-D3(BJ)": 2.64, "rev-vdW-DF2": 2.34, "RPBE": 2.69, "ωB97M-V": 2.63}, "agreement": "The 4 methods with dispersion agree on the sign, and span 0.36 eV, or 13% of r²SCAN+rVV10's value. RPBE, without dispersion, has the same sign as r²SCAN+rVV10."}], "notes": ["With 2 dmae, 1 of the surface's own O has changed site. That state's energy includes this, on which the methods can differ much.", "With 2 dmae, the Zr atom has moved 6.6 Å from its place in the rebuilt surface.", "With 3 dmae, 1 of the surface's own O has changed site. That state's energy includes this, on which the methods can differ much.", "With 3 dmae, the Zr atom has moved 6.6 Å from its place in the rebuilt surface."], "states": {"about": "All of these are r²SCAN+rVV10's, unless a key names another method. An atom's number is its place in the cell, and a bonded neighbour is any atom within about 1.3 times the sum of the covalent radii. A slab's gap and edges are those of the whole thin slab at its k-points, surface states and underside included, so they aren't the material's own. Where a molecule has no bound empty level, its LUMO is a state of its box. The dipole is the whole cell's, and is positive where its positive end is on top. Numbers differ from state to state. Positions are those of the reacting atom, its ligands and their bonded neighbours, or of the atoms around a vacancy, with the vacuum along +z.", "each": [{"state": "the starting surface", "formula": "Zr₃₆O₄₈F₄₈", "other_starts_relaxed_by_dft_lie_higher_by_eV": [0.19, 0.33, 0.33, 0.37, 0.37, 0.43, 0.43, 0.85], "bonded_neighbours_Å": {"Zr112": "F128 1.89, F131 1.89, F95 1.90, F124 2.22, F130 2.22, F127 2.24"}, "bonds_that_tie_it_to_the_surface_Å": {"Zr112": [2.22, 2.22, 2.24]}, "bader_charges_e": {"Zr112": 2.82}, "gap_eV": {"r²SCAN+rVV10": 4.6, "HSE06-D3(BJ)": 5.74}, "band_edges_from_the_vacuum_eV": {"r²SCAN+rVV10": {"highest_filled": -9.79, "lowest_empty": -5.18}, "HSE06-D3(BJ)": {"highest_filled": -10.65, "lowest_empty": -4.91}}, "dipole_e_Å": -0.2, "positions_Å": "F95 0.27 -3.77 18.82; Zr112 -0.48 -2.16 18.16; F124 -1.20 -0.70 16.65; F127 0.88 -2.41 16.40; F128 -1.99 -1.82 19.26; F130 -1.85 -3.40 16.92; F131 0.73 -0.84 18.77"}, {"state": "the surface with 2 dmae on its Zr atom and 2 F fewer", "formula": "Zr₃₆C₈H₂₀N₂O₅₀F₄₆", "other_starts_relaxed_by_dft_lie_higher_by_eV": [0.21, 0.29, 1.13, 1.2, 2.3, 2.4, 2.45, 2.65], "bonded_neighbours_Å": {"Zr112": "F130 1.92, F101 2.09, F95 2.30, O131 2.10, O147 2.12, O109 2.43, N134 2.59, N150 2.67"}, "bonds_that_tie_it_to_the_surface_Å": {"Zr112": [2.09, 2.3, 2.43]}, "ligands'_bonds_to_metal_atoms_Å": ["dmae: O131–Zr112 2.10, O131–Zr114 2.19, N134–Zr112 2.59", "dmae: O147–Zr104 2.19, O147–Zr112 2.12, N150–Zr112 2.67"], "rise_from_its_starting_place_Å": -0.7, "bader_charges_e": {"Zr112": 2.71, "O131": -1.21, "N134": -1.07, "O147": -1.23, "N150": -1.07, "sum over the ligands": -1.04}, "gap_eV": {"r²SCAN+rVV10": 4.06, "HSE06-D3(BJ)": 5.07}, "dipole_e_Å": 1.64}, {"state": "the surface with 3 dmae on its Zr atom and 3 F fewer", "formula": "Zr₃₆C₁₂H₃₀N₃O₅₁F₄₅", "other_starts_relaxed_by_dft_lie_higher_by_eV": [0.15, 0.15, 0.51, 2.25, 2.31, 2.31, 2.32], "bonded_neighbours_Å": {"Zr111": "O162 1.92, O146 2.13, O130 2.15, O108 2.45, F100 2.10, F129 2.30, N133 2.59, N149 2.74"}, "bonds_that_tie_it_to_the_surface_Å": {"Zr111": [2.1, 2.3, 2.45]}, "ligands'_bonds_to_metal_atoms_Å": ["dmae: O130–Zr111 2.15, O130–Zr113 2.17, N133–Zr111 2.59", "dmae: O146–Zr103 2.19, O146–Zr111 2.13, N149–Zr111 2.74", "dmae: O162–Zr111 1.92"], "rise_from_its_starting_place_Å": -0.68, "bader_charges_e": {"Zr111": 2.67, "O130": -1.22, "N133": -1.07, "O146": -1.23, "N149": -1.06, "O162": -1.2, "N165": -1.03, "sum over the ligands": -1.65}, "gap_eV": {"r²SCAN+rVV10": 1.95, "HSE06-D3(BJ)": 2.91}, "band_edges_from_the_vacuum_eV": {"r²SCAN+rVV10": {"highest_filled": -4.46, "lowest_empty": -2.51}, "HSE06-D3(BJ)": {"highest_filled": -5.12, "lowest_empty": -2.21}}, "dipole_e_Å": 1.73, "positions_Å": "F100 -4.28 0.71 16.38; Zr103 -7.38 3.42 14.68; O108 -6.24 1.53 15.07; Zr111 -5.78 1.70 17.48; Zr113 -7.65 -0.21 15.04; F129 -4.33 3.09 16.36; O130 -7.27 0.19 17.14; C131 -7.54 -0.85 18.09; C132 -6.24 -1.47 18.54; N133 -5.27 -0.40 18.90; C134 -5.36 -0.14 20.34; C135 -3.88 -0.85 18.62; H136 -8.19 -1.61 17.65; H137 -8.09 -0.40 18.93; H138 -5.82 -2.08 17.75; H139 -6.42 -2.13 19.40; H140 -5.00 -1.01 20.91; H141 -6.39 0.05 20.62; H142 -4.76 0.74 20.60; H143 -3.60 -1.66 19.30; H144 -3.80 -1.21 17.60; H145 -3.20 0.00 18.74; O146 -6.93 3.37 16.82; C147 -7.32 4.42 17.72; C148 -7.47 3.88 19.14; N149 -7.83 2.46 19.13; C150 -7.91 2.04 20.53; C151 -9.16 2.29 18.52; H152 -6.57 5.21 17.70; H153 -8.27 4.83 17.37; H154 -8.25 4.46 19.65; H155 -6.55 3.98 19.70; H156 -8.63 2.66 21.08; H157 -6.93 2.14 21.00; H158 -8.25 1.00 20.60; H159 -9.44 1.23 18.50; H160 -9.92 2.84 19.10; H161 -9.18 2.66 17.51; O162 -4.88 2.48 18.98; C163 -4.01 3.45 19.51; C164 -2.64 2.89 19.80; N165 -1.91 2.50 18.61; C166 -1.47 3.66 17.85; C167 -0.77 1.67 18.96; H168 -4.44 3.82 20.46; H169 -3.95 4.30 18.83; H170 -2.76 2.00 20.44; H171 -2.08 3.64 20.39; H172 -0.77 4.29 18.44; H173 -2.32 4.28 17.57; H174 -0.97 3.34 16.95; H175 -0.10 2.18 19.67; H176 -1.11 0.74 19.43; H177 -0.21 1.42 18.07"}, {"state": "Hdmae", "formula": "C₄H₁₁NO", "bonded_neighbours_Å": {"H1": "O2 0.97"}, "bader_charges_e": {"H1": 0.57, "O2": -1.14, "N5": -1.05}}, {"state": "HF", "formula": "HF", "bonded_neighbours_Å": {"H1": "F2 0.92"}, "bader_charges_e": {"H1": 0.72, "F2": -0.72}}, {"state": "the surface without its Zr atom and 4 F", "formula": "Zr₃₅O₄₈F₄₄", "other_starts_relaxed_by_dft_lie_higher_by_eV": [0.06, 0.09, 0.1, 0.12, 0.15, 1.17, 1.21, 1.3, 1.33, 1.37], "bonded_neighbours_Å": {"F123": "Zr105 1.89", "F126": "Zr111 1.89", "F121": "Zr102 1.89", "Zr105": "F123 1.89, F99 2.23, O92 2.12, O109 2.15, O89 2.19, O86 2.23, O79 2.25", "F124": "Zr106 1.90", "Zr112": "F127 1.88, F117 2.12, F100 2.24, F114 2.41, O85 2.06, O109 2.15, O89 2.16", "Zr106": "F124 1.90, F119 2.19, O88 2.11, O108 2.13, O85 2.16, O91 2.25, O80 2.30"}, "gap_eV": {"r²SCAN+rVV10": 4.55, "HSE06-D3(BJ)": 5.69}, "dipole_e_Å": 0.01, "positions_Å": "Zr105 8.45 9.46 14.56; Zr106 14.61 13.20 14.60; Zr112 11.37 10.92 15.24; F121 5.50 10.90 16.69; F123 8.24 9.57 16.44; F124 14.81 12.93 16.47; F126 4.81 7.33 17.01"}, {"state": "ZrF(dmae)₃", "formula": "ZrC₁₂H₃₀N₃O₃F", "other_starts_relaxed_by_dft_lie_higher_by_eV": [0.02], "bonded_neighbours_Å": {"Zr1": "F2 1.97, O3 2.00, O19 2.03, O35 2.04, N22 2.57, N38 2.58, N6 2.62"}, "bader_charges_e": {"Zr1": 2.65, "F2": -0.75, "O3": -1.22, "N6": -1.06, "O19": -1.23, "N22": -1.07, "O35": -1.23, "N38": -1.07}, "homo_lumo_gap_eV": {"r²SCAN+rVV10": 5.2, "HSE06-D3(BJ)": 5.87}, "positions_Å": "Zr1 10.08 9.34 9.35; F2 10.15 7.41 8.92; O3 8.79 10.00 7.97; C4 8.75 11.21 7.27; C5 9.97 12.05 7.65; N6 10.20 11.95 9.09; C7 9.14 12.60 9.85; C8 11.48 12.55 9.44; H9 8.76 11.03 6.19; H10 7.82 11.74 7.49; H11 10.85 11.65 7.16; H12 9.83 13.10 7.34; H13 8.18 12.13 9.64; H14 9.35 12.50 10.91; H15 9.06 13.67 9.59; H16 12.27 12.04 8.90; H17 11.50 13.62 9.20; H18 11.65 12.43 10.52; O19 11.82 9.73 8.37; C20 13.08 9.15 8.56; C21 13.00 8.06 9.62; N22 12.10 8.52 10.70; C23 12.71 9.60 11.47; C24 11.77 7.41 11.60; H25 13.45 8.71 7.63; H26 13.81 9.93 8.85; H27 12.54 7.17 9.20; H28 13.99 7.81 10.01; H29 12.96 10.43 10.81; H30 11.99 9.96 12.21; H31 13.63 9.27 11.98; H32 11.28 6.62 11.03; H33 12.67 7.00 12.08; H34 11.10 7.77 12.37; O35 9.67 9.95 11.24; C36 8.45 9.92 11.92; C37 7.35 9.42 10.99; N38 7.87 8.32 10.18; C39 8.13 7.14 11.01; C40 6.93 7.96 9.11; H41 8.17 10.92 12.29; H42 8.52 9.27 12.80; H43 7.07 10.22 10.29; H44 6.45 9.13 11.55; H45 8.85 7.37 11.78; H46 8.54 6.35 10.38; H47 7.20 6.78 11.48; H48 5.99 7.57 9.52; H49 6.74 8.83 8.49; H50 7.39 7.19 8.49"}, {"state": "ZrF₄", "formula": "ZrF₄", "bonded_neighbours_Å": {"Zr1": "F5 1.90, F3 1.90, F2 1.90, F4 1.90"}, "bader_charges_e": {"Zr1": 2.75, "F5": -0.69}}]}, "notes_on_the_results": {"doubts": ["In the surface with 2 dmae on its Zr atom and 2 F fewer, 4 atoms that lay over 6 Å from the site have moved by over 0.9 Å, so its energy includes a wider rearrangement, and may depend on the cell.", "In the surface with 3 dmae on its Zr atom and 3 F fewer the ligands come within 2.3 Å of their periodic images, so its energy is that of a crowded layer.", "In the surface with 3 dmae on its Zr atom and 3 F fewer, 4 atoms that lay over 6 Å from the site have moved by over 0.9 Å, so its energy includes a wider rearrangement, and may depend on the cell."]}, "run_times": ["r²SCAN+rVV10 relaxation in our DFT code, with the learned potential PET-MAD choosing the steps, 57 runs (127 to 177 atoms): 41 to 344 s each on 16 vCPUs (AMD EPYC, AMD EPYC 9755, Intel Xeon, Intel Xeon 6975P-C).", "r²SCAN+rVV10 single point in our DFT code, with a search for lower electronic states, 57 runs (127 to 177 atoms): 79 to 388 s each on 16 vCPUs (AMD EPYC, AMD EPYC 9755, Intel Xeon, Intel Xeon Platinum 8259CL).", "search for low forms with the learned potential PET-MAD and D3(BJ), 15 runs (127 to 177 atoms): 1,004 to 5,855 s each on 16 vCPUs (AMD EPYC, Intel Xeon).", "search for low forms with the learned potential PET-MAD and D3(BJ), 2 runs (132 atoms): 2,909 to 4,368 s each on 32 vCPUs (AMD EPYC, Intel Xeon).", "rev-vdW-DF2 single point in our DFT code, with a search for lower electronic states, 5 runs (127 to 177 atoms): 76 to 159 s each on 16 vCPUs (AMD EPYC, AMD EPYC 9755).", "RPBE single point in our DFT code, with a search for lower electronic states, 5 runs (127 to 177 atoms): 67 to 87 s each on 16 vCPUs (AMD EPYC, AMD EPYC 9755).", "HSE06-D3(BJ) single point in our DFT code, with a search for lower electronic states, 5 runs (127 to 177 atoms): 18 to 26 s each on one H100.", "ωB97M-V single point in our DFT code, with a search for lower electronic states, 5 runs (127 to 177 atoms): 46 to 65 s each on one H100.", "search for a molecule's low forms with the learned potential OrbMol-v2, 4 runs (2 to 50 atoms): 13 to 223 s each on 8 vCPUs (AMD EPYC, Intel Xeon).", "r²SCAN+rVV10 relaxation of a molecule in our DFT code, with the learned potential OrbMol-v2 choosing the steps, 5 runs (2 to 50 atoms): 12 to 161 s each on 16 vCPUs (AMD EPYC, Intel Xeon).", "r²SCAN+rVV10 single point of a molecule in our DFT code, with a search for lower electronic states, 3 runs (2 to 17 atoms): 32 to 51 s each on 8 vCPUs (AMD EPYC).", "rev-vdW-DF2 single point of a molecule in our DFT code, with a search for lower electronic states, 3 runs (2 to 17 atoms): 18 to 31 s each on 8 vCPUs (AMD EPYC).", "RPBE single point of a molecule in our DFT code, with a search for lower electronic states, 3 runs (2 to 17 atoms): 9 to 18 s each on 8 vCPUs (AMD EPYC).", "HSE06-D3(BJ) single point of a molecule in our DFT code, with a search for lower electronic states, 2 runs (5 to 17 atoms): 12 to 17 s each on one H200.", "ωB97M-V single point of a molecule in our DFT code, with a search for lower electronic states, 2 runs (5 to 17 atoms): 14 to 19 s each on one H200.", "HSE06-D3(BJ) single point of a molecule in our DFT code, with a search for lower electronic states (2 atoms): 19 s on 8 vCPUs (AMD EPYC).", "ωB97M-V single point of a molecule in our DFT code, with a search for lower electronic states (2 atoms): 66 s on 8 vCPUs (AMD EPYC).", "r²SCAN+rVV10 single point of a molecule in our DFT code, with a search for lower electronic states, 2 runs (50 atoms): 187 to 321 s each on 16 vCPUs (Intel Xeon).", "rev-vdW-DF2 single point of a molecule in our DFT code, with a search for lower electronic states (50 atoms): 132 s on 16 vCPUs (Intel Xeon).", "RPBE single point of a molecule in our DFT code, with a search for lower electronic states (50 atoms): 32 s on 16 vCPUs (AMD EPYC).", "HSE06-D3(BJ) single point of a molecule in our DFT code, with a search for lower electronic states (50 atoms): 453 s on 16 vCPUs (AMD EPYC).", "a run of our DFT code that needed more memory (50 atoms): 292 s on 16 vCPUs (Intel Xeon).", "ωB97M-V single point of a molecule in our DFT code, with a search for lower electronic states (50 atoms): 449 s on 32 vCPUs (Intel Xeon)."]}